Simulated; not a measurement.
{"material": "amorphous Al₂O₃ on Ge₇Sn", "family": "amorphous insulators on silicon, germanium and other cubic channels", "design": {"channel": "Ge7Sn", "host": "Al", "guest": null, "share": 0.5, "nitrogen": 0}, "what": "one periodic stack of amorphous Al₂O₃ and Ge₇Sn(001), with two interfaces", "formula": "Al64Sn12Ge76O112", "method": "A stack is periodic, with two abrupt interfaces on Ge₇Sn(001), and has no native oxide, interlayer, hydrogen or fixed charge. The insulator has just enough extra anions to take the electrons of the faces' cut bonds. The channel is an unstrained, ordered cell of eight atoms, and not a random alloy. The insulator was melted and quenched between the faces by the learned potential PET-MAD, with every mass set to 25 u, under restraints that keep the channel whole, its back bonds free of anions, the anions apart and the film unpolarised. Then r²SCAN relaxed it for up to about eight steps at one k-point, with the channel's inner planes held, and lined up the two sides by the potentials at their atoms. The insulator's edges are medians over 6 cells of the glass alone, which PET-MAD quenched and r²SCAN relaxed. They are from PBE0 with 1/ε∞ of exact exchange, in one snapshot of PET-MAD's zero-point and 300 K vibrations. The channel's edges are HSE06's at r²SCAN's lattice, with the valence edge raised as spin–orbit coupling raises r²SCAN's. The code is our DFT code, but for the channel's lattice and spin–orbit shift and the glass's ε∞, which are VASP's.", "check_against_measurements": {"summary": "This method failed its check, against internal photoemission from one group on 12 channels and photoemission from seven groups on silicon. Between channels, a change in the insulator's conduction edge over the channel's valence edge was 0.68 eV off (root mean square), where 0.5 was allowed and predicting no change gives 0.70. A change of insulator was 0.69 eV off for electrons, against 0.64, and 0.87 for holes, against 0.92. Without silica, both were about twice as far off as predicting no change. Against internal photoemission, the conduction edges of insulators other than silica lay 0.5 eV too low on silicon, on average, and 0.5 eV too high on germanium. Barriers for holes were 0.7 eV too high on average, and Al₂O₃'s and HfO₂'s on silicon 0.9 to 2.3 eV too high. Nine of the alloy channels weren't compared, SiGe among them. The channel's gap, which the barrier for electrons subtracts, is unchecked, as are the density, the permittivity and the bonds.", "properties": {}}, "caveats": ["The potential feels no long-range field, and it sets where the ions near the interface end up, and so the interface's dipole. Melting eight pairs again in r²SCAN moved their mean barriers by up to 0.7 eV, and the standard errors leave that out.", "A stack has a gap if r²SCAN gives it over 0.3 eV at its one k-point. The others are averaged in, and the mean is unsound if they are the majority.", "By our own rule, a cell is partly crystallised if its cations' strongest Bragg peak is over half a perfect crystal's. Glassy ones have 0.15 to 0.4 of it, and some lie between.", "The hybrid's gaps of these glasses can miss those of real films by about 2 eV either way. Silica's is 9.9 eV against a measured 8.9 (Afanas'ev and Stesmans, 2000)."], "caution": "Some of these results are doubtful; see the notes after them.", "against_photoemission": "In this design's mean, the insulator's conduction edge over the channel's valence edge is 0.32 eV above one group's measured value, and the barrier for holes is 0.88 eV above what follows from that group's gap of the insulator.", "this_stack": {"electron_barrier_ev": 3.62, "hole_barrier_ev": 3.611, "r2scan_gap_at_one_k_point_ev": 0.363}, "mean_of_all_stacks": {"electron_barrier_ev": 3.149, "hole_barrier_ev": 4.082, "percent_with_a_gap": 90.0}, "partly_crystallised": false, "strongest_bragg_peak_of_the_cations": 0.174, "mean_atom_of_the_channel_faces": {"bonds_to_insulator_anions": 2.0, "bonds_to_insulator_cations": 0.125, "bonds_along_the_face": 0.0, "share_with_under_four_bonds": 0.062}, "largest_force_left_ev_angstrom": 0.138, "quench_ps": 13.8, "structure_from_learned_potential": {"lattice_angstrom": [[11.592, 0.0, 0.0], [0.0, 11.592, 0.0], [0.0, 0.0, 32.606]], "sites_fractional": [["Ge", 0.0056, 0.9773, 0.4503], ["Ge", 0.2902, 0.2974, 0.4425], ["Ge", 0.9944, 0.4785, 0.4444], ["Ge", 0.2757, 0.7819, 0.4505], ["Ge", 0.4957, 0.9904, 0.4479], ["Ge", 0.7161, 0.2343, 0.4384], ["Ge", 0.5094, 0.4983, 0.4549], ["Ge", 0.7908, 0.7751, 0.4463], ["Ge", 0.1425, 0.393, 0.3998], ["Sn", 0.3807, 0.1288, 0.3998], ["Ge", 0.1319, 0.8725, 0.4022], ["Sn", 0.3881, 0.6309, 0.4043], ["Ge", 0.6073, 0.3814, 0.399], ["Sn", 0.8926, 0.131, 0.4055], ["Ge", 0.6341, 0.8749, 0.4043], ["Sn", 0.8764, 0.6193, 0.3968], ["Ge", 0.0143, 0.2615, 0.3573], ["Ge", 0.2448, 0.9978, 0.3565], ["Ge", 0.0098, 0.755, 0.3553], ["Ge", 0.2566, 0.5108, 0.3546], ["Ge", 0.5054, 0.2531, 0.3523], ["Ge", 0.7543, 0.0029, 0.3584], ["Ge", 0.5122, 0.7586, 0.3567], ["Ge", 0.7394, 0.4923, 0.3546], ["Ge", 0.125, 0.125, 0.3125], ["Ge", 0.375, 0.375, 0.3125], ["Ge", 0.125, 0.625, 0.3125], ["Ge", 0.375, 0.875, 0.3125], ["Ge", 0.625, 0.125, 0.3125], ["Ge", 0.875, 0.375, 0.3125], ["Ge", 0.625, 0.625, 0.3125], ["Ge", 0.875, 0.875, 0.3125], ["Ge", 0.0041, 0.9959, 0.2696], ["Ge", 0.2459, 0.2541, 0.2696], ["Ge", 0.0041, 0.4959, 0.2696], ["Ge", 0.2459, 0.7541, 0.2696], ["Ge", 0.5041, 0.9959, 0.2696], ["Ge", 0.7459, 0.2541, 0.2696], ["Ge", 0.5041, 0.4959, 0.2696], ["Ge", 0.7459, 0.7541, 0.2696], ["Ge", 0.125, 0.375, 0.2237], ["Sn", 0.375, 0.125, 0.2237], ["Ge", 0.125, 0.875, 0.2237], ["Sn", 0.375, 0.625, 0.2237], ["Ge", 0.625, 0.375, 0.2237], ["Sn", 0.875, 0.125, 0.2237], ["Ge", 0.625, 0.875, 0.2237], ["Sn", 0.875, 0.625, 0.2237], ["Ge", 0.0041, 0.2541, 0.1778], ["Ge", 0.2459, 0.9959, 0.1778], ["Ge", 0.0041, 0.7541, 0.1778], ["Ge", 0.2459, 0.4959, 0.1778], ["Ge", 0.5041, 0.2541, 0.1778], ["Ge", 0.7459, 0.9959, 0.1778], ["Ge", 0.5041, 0.7541, 0.1778], ["Ge", 0.7459, 0.4959, 0.1778], ["Ge", 0.125, 0.125, 0.1348], ["Ge", 0.375, 0.375, 0.1348], ["Ge", 0.125, 0.625, 0.1348], ["Ge", 0.375, 0.875, 0.1348], ["Ge", 0.625, 0.125, 0.1348], ["Ge", 0.875, 0.375, 0.1348], ["Ge", 0.625, 0.625, 0.1348], ["Ge", 0.875, 0.875, 0.1348], ["Ge", 0.0047, 0.9944, 0.0893], ["Ge", 0.2493, 0.2546, 0.0907], ["Ge", 0.0041, 0.5026, 0.0922], ["Ge", 0.2576, 0.7419, 0.0903], ["Ge", 0.4978, 0.0041, 0.0908], ["Ge", 0.7552, 0.2467, 0.0909], ["Ge", 0.5003, 0.5048, 0.091], ["Ge", 0.7401, 0.7633, 0.0884], ["Ge", 0.1446, 0.3958, 0.0488], ["Sn", 0.3776, 0.1328, 0.0409], ["Ge", 0.1367, 0.8673, 0.0484], ["Sn", 0.3993, 0.6383, 0.0342], ["Ge", 0.6382, 0.3877, 0.0532], ["Sn", 0.885, 0.1271, 0.0393], ["Ge", 0.6096, 0.8917, 0.0412], ["Sn", 0.8825, 0.6375, 0.0453], ["Ge", 0.003, 0.3005, 0.0066], ["Ge", 0.2552, 0.9789, 0.0007], ["Ge", 0.0424, 0.7318, 0.9994], ["Ge", 0.2757, 0.4851, 0.9901], ["Ge", 0.5133, 0.2897, 0.0055], ["Ge", 0.7376, 0.0059, 0.9923], ["Ge", 0.4762, 0.8069, 0.9848], ["Ge", 0.7273, 0.5254, 0.005], ["O", 0.2126, 0.1828, 0.9034], ["Al", 0.2377, 0.3413, 0.902], ["Al", 0.063, 0.4331, 0.7246], ["O", 0.8912, 0.8813, 0.4632], ["Al", 0.6857, 0.4684, 0.5499], ["O", 0.6755, 0.248, 0.7511], ["O", 0.2043, 0.579, 0.8052], ["Al", 0.2262, 0.474, 0.5836], ["Al", 0.8861, 0.1378, 0.6597], ["O", 0.1333, 0.2174, 0.5473], ["O", 0.494, 0.9321, 0.5715], ["Al", 0.1663, 0.8767, 0.7819], ["Al", 0.4081, 0.9607, 0.7721], ["Al", 0.5975, 0.1446, 0.5092], ["O", 0.2238, 0.1884, 0.4696], ["O", 0.0925, 0.3972, 0.5997], ["O", 0.9027, 0.2465, 0.5524], ["O", 0.1367, 0.1629, 0.8001], ["O", 0.9854, 0.5095, 0.9192], ["Al", 0.7094, 0.7599, 0.8591], ["Al", 0.1004, 0.646, 0.8378], ["O", 0.0397, 0.4006, 0.7762], ["O", 0.6078, 0.2537, 0.647], ["O", 0.3648, 0.5274, 0.761], ["O", 0.5892, 0.3117, 0.8861], ["O", 0.5998, 0.8066, 0.6858], ["Al", 0.6548, 0.9236, 0.8098], ["Al", 0.4761, 0.8359, 0.8615], ["Al", 0.2656, 0.1992, 0.5846], ["O", 0.0026, 0.5744, 0.4855], ["Al", 0.7637, 0.7844, 0.6862], ["O", 0.3866, 0.3309, 0.9015], ["O", 0.2704, 0.9854, 0.792], ["O", 0.7313, 0.2625, 0.4928], ["O", 0.2636, 0.1465, 0.7013], ["Al", 0.2926, 0.1631, 0.7918], ["O", 0.7852, 0.4231, 0.8049], ["Al", 0.1375, 0.1785, 0.6748], ["O", 0.537, 0.4696, 0.5368], ["Al", 0.1163, 0.3113, 0.8136], ["O", 0.2377, 0.7737, 0.7507], ["O", 0.8746, 0.8803, 0.6977], ["O", 0.2949, 0.0715, 0.5458], ["Al", 0.3969, 0.1911, 0.6835], ["O", 0.1662, 0.5476, 0.7171], ["O", 0.095, 0.6426, 0.6394], ["Al", 0.2546, 0.6828, 0.5426], ["O", 0.5707, 0.7018, 0.8548], ["O", 0.5999, 0.2873, 0.959], ["Al", 0.8457, 0.5682, 0.6653], ["Al", 0.0004, 0.9907, 0.8803], ["O", 0.9135, 0.5094, 0.6198], ["O", 0.7523, 0.7132, 0.9085], ["O", 0.3942, 0.8726, 0.6507], ["O", 0.5114, 0.453, 0.6175], ["Al", 0.4776, 0.7094, 0.6693], ["O", 0.3109, 0.3505, 0.5647], ["O", 0.7703, 0.6907, 0.4898], ["Al", 0.7687, 0.7168, 0.5877], ["Al", 0.6458, 0.3854, 0.6311], ["Al", 0.771, 0.204, 0.5789], ["O", 0.2215, 0.7048, 0.4912], ["Al", 0.7415, 0.0035, 0.8954], ["O", 0.5156, 0.0943, 0.6919], ["Al", 0.1082, 0.5839, 0.9294], ["O", 0.1509, 0.6796, 0.8893], ["O", 0.8299, 0.3052, 0.9116], ["O", 0.8039, 0.7055, 0.6403], ["O", 0.6998, 0.0743, 0.9422], ["O", 0.9507, 0.0643, 0.8376], ["O", 0.711, 0.3491, 0.5827], ["O", 0.013, 0.0825, 0.6819], ["O", 0.9813, 0.117, 0.9107], ["O", 0.1502, 0.9586, 0.8804], ["O", 0.7425, 0.5129, 0.9492], ["O", 0.1971, 0.3901, 0.8526], ["O", 0.7537, 0.8137, 0.8122], ["Al", 0.2823, 0.8382, 0.6988], ["O", 0.3786, 0.3994, 0.474], ["Al", 0.693, 0.2321, 0.915], ["Al", 0.1053, 0.1449, 0.9395], ["Al", 0.0098, 0.0822, 0.7891], ["O", 0.6124, 0.6262, 0.9933], ["O", 0.6654, 0.6009, 0.5757], ["Al", 0.8807, 0.6117, 0.514], ["Al", 0.2333, 0.8138, 0.8724], ["O", 0.3659, 0.2319, 0.6293], ["O", 0.0814, 0.0089, 0.4946], ["Al", 0.873, 0.4318, 0.9379], ["O", 0.2227, 0.4671, 0.9366], ["Al", 0.2781, 0.0632, 0.8749], ["O", 0.4294, 0.1142, 0.7675], ["Al", 0.5107, 0.9409, 0.6792], ["Al", 0.2466, 0.6228, 0.7554], ["O", 0.1404, 0.5942, 0.5628], ["O", 0.149, 0.027, 0.9671], ["O", 0.4262, 0.4698, 0.8406], ["Al", 0.4259, 0.3656, 0.5283], ["Al", 0.9281, 0.4414, 0.8157], ["O", 0.097, 0.3268, 0.6863], ["Al", 0.664, 0.3689, 0.7849], ["O", 0.356, 0.8979, 0.97], ["Al", 0.2106, 0.5957, 0.6669], ["Al", 0.2998, 0.4558, 0.8102], ["O", 0.7245, 0.8511, 0.5744], ["O", 0.3233, 0.6912, 0.6832], ["O", 0.5343, 0.7694, 0.9366], ["O", 0.0882, 0.2769, 0.9624], ["Al", 0.4171, 0.8298, 0.5997], ["O", 0.871, 0.9135, 0.8953], ["O", 0.9728, 0.5774, 0.8305], ["O", 0.526, 0.5395, 0.914], ["Al", 0.9011, 0.2057, 0.873], ["Al", 0.1762, 0.1147, 0.5126], ["O", 0.3643, 0.7212, 0.8648], ["Al", 0.4621, 0.3007, 0.8544], ["O", 0.6183, 0.1209, 0.4525], ["O", 0.7719, 0.6452, 0.7112], ["O", 0.5095, 0.0129, 0.5013], ["Al", 0.5662, 0.167, 0.7762], ["O", 0.8123, 0.4719, 0.5205], ["Al", 0.0369, 0.2537, 0.587], ["Al", 0.0143, 0.937, 0.7052], ["Al", 0.3881, 0.9526, 0.5314], ["Al", 0.4616, 0.5984, 0.8682], ["Al", 0.4584, 0.4675, 0.7265], ["Al", 0.9987, 0.3995, 0.6472], ["O", 0.421, 0.3499, 0.6941], ["O", 0.1406, 0.795, 0.8261], ["O", 0.2743, 0.3193, 0.7859], ["Al", 0.6428, 0.9696, 0.5843], ["Al", 0.7752, 0.1346, 0.7477], ["O", 0.9421, 0.3449, 0.4638], ["O", 0.361, 0.1648, 0.8432], ["O", 0.977, 0.309, 0.8425], ["O", 0.7863, 0.1094, 0.62], ["Al", 0.0154, 0.6054, 0.5963], ["O", 0.892, 0.3935, 0.9903], ["O", 0.3598, 0.8965, 0.4738], ["O", 0.7898, 0.874, 0.9737], ["O", 0.411, 0.9025, 0.723], ["O", 0.147, 0.8875, 0.6875], ["O", 0.3536, 0.5755, 0.5603], ["O", 0.6767, 0.1013, 0.5534], ["O", 0.6386, 0.9158, 0.8684], ["O", 0.5454, 0.2879, 0.8081], ["O", 0.7557, 0.1391, 0.8723], ["Al", 0.5072, 0.3878, 0.928], ["O", 0.2817, 0.4862, 0.6363], ["Al", 0.8565, 0.8033, 0.9338], ["O", 0.3575, 0.9297, 0.8763], ["O", 0.3167, 0.818, 0.5585], ["O", 0.9474, 0.479, 0.6933], ["Al", 0.5013, 0.5721, 0.5814], ["O", 0.9125, 0.1561, 0.7606], ["O", 0.7184, 0.4734, 0.6663], ["Al", 0.6512, 0.1189, 0.6598], ["O", 0.5185, 0.5798, 0.6938], ["O", 0.9357, 0.2639, 0.6326], ["O", 0.1463, 0.1751, 0.6197], ["O", 0.4207, 0.3941, 0.9784], ["Al", 0.8629, 0.3295, 0.509], ["O", 0.491, 0.2382, 0.521], ["O", 0.6696, 0.0484, 0.7792], ["O", 0.7704, 0.1144, 0.6948], ["O", 0.6083, 0.9866, 0.6373], ["Al", 0.6615, 0.5458, 0.7098], ["Al", 0.6297, 0.6388, 0.9383], ["O", 0.503, 0.8947, 0.8075], ["O", 0.5993, 0.4628, 0.7492], ["O", 0.0473, 0.953, 0.7611], ["O", 0.145, 0.6276, 0.9807], ["O", 0.9052, 0.6709, 0.5629], ["O", 0.992, 0.7595, 0.9488], ["Al", 0.3934, 0.3809, 0.6403], ["O", 0.4827, 0.6974, 0.6141]]}, "structure_after_r2scan": {"lattice_angstrom": [[11.592, 0.0, 0.0], [0.0, 11.592, 0.0], [0.0, 0.0, 32.606]], "sites_fractional": [["Ge", 0.9975, 0.9703, 0.4509], ["Ge", 0.2832, 0.2897, 0.4451], ["Ge", 0.9875, 0.4703, 0.4485], ["Ge", 0.2666, 0.7708, 0.454], ["Ge", 0.502, 0.9951, 0.4475], ["Ge", 0.7102, 0.2314, 0.4415], ["Ge", 0.5015, 0.4955, 0.4607], ["Ge", 0.7855, 0.7664, 0.4481], ["Ge", 0.1377, 0.3893, 0.4018], ["Sn", 0.3747, 0.1256, 0.4004], ["Ge", 0.1275, 0.8653, 0.4024], ["Sn", 0.3867, 0.6266, 0.4055], ["Ge", 0.6002, 0.3821, 0.4011], ["Sn", 0.8862, 0.1283, 0.406], ["Ge", 0.6319, 0.869, 0.4045], ["Sn", 0.8749, 0.6122, 0.3984], ["Ge", 0.0116, 0.2589, 0.3581], ["Ge", 0.2411, 0.9932, 0.3568], ["Ge", 0.0053, 0.7496, 0.356], ["Ge", 0.2529, 0.5088, 0.3563], ["Ge", 0.5039, 0.2504, 0.354], ["Ge", 0.7509, 0.9994, 0.3586], ["Ge", 0.5082, 0.7548, 0.3569], ["Ge", 0.7364, 0.4891, 0.3554], ["Ge", 0.125, 0.125, 0.3125], ["Ge", 0.375, 0.375, 0.3125], ["Ge", 0.125, 0.625, 0.3125], ["Ge", 0.375, 0.875, 0.3125], ["Ge", 0.625, 0.125, 0.3125], ["Ge", 0.875, 0.375, 0.3125], ["Ge", 0.625, 0.625, 0.3125], ["Ge", 0.875, 0.875, 0.3125], ["Ge", 0.0041, 0.9959, 0.2696], ["Ge", 0.2459, 0.2541, 0.2696], ["Ge", 0.0041, 0.4959, 0.2696], ["Ge", 0.2459, 0.7541, 0.2696], ["Ge", 0.5041, 0.9959, 0.2696], ["Ge", 0.7459, 0.2541, 0.2696], ["Ge", 0.5041, 0.4959, 0.2696], ["Ge", 0.7459, 0.7541, 0.2696], ["Ge", 0.125, 0.375, 0.2237], ["Sn", 0.375, 0.125, 0.2237], ["Ge", 0.125, 0.875, 0.2237], ["Sn", 0.375, 0.625, 0.2237], ["Ge", 0.625, 0.375, 0.2237], ["Sn", 0.875, 0.125, 0.2237], ["Ge", 0.625, 0.875, 0.2237], ["Sn", 0.875, 0.625, 0.2237], ["Ge", 0.0041, 0.2541, 0.1778], ["Ge", 0.2459, 0.9959, 0.1778], ["Ge", 0.0041, 0.7541, 0.1778], ["Ge", 0.2459, 0.4959, 0.1778], ["Ge", 0.5041, 0.2541, 0.1778], ["Ge", 0.7459, 0.9959, 0.1778], ["Ge", 0.5041, 0.7541, 0.1778], ["Ge", 0.7459, 0.4959, 0.1778], ["Ge", 0.125, 0.125, 0.1348], ["Ge", 0.375, 0.375, 0.1348], ["Ge", 0.125, 0.625, 0.1348], ["Ge", 0.375, 0.875, 0.1348], ["Ge", 0.625, 0.125, 0.1348], ["Ge", 0.875, 0.375, 0.1348], ["Ge", 0.625, 0.625, 0.1348], ["Ge", 0.875, 0.875, 0.1348], ["Ge", 0.0021, 0.9928, 0.0901], ["Ge", 0.2464, 0.2544, 0.0919], ["Ge", 0.0026, 0.5021, 0.0925], ["Ge", 0.2543, 0.7404, 0.0915], ["Ge", 0.4964, 0.003, 0.0921], ["Ge", 0.7562, 0.2428, 0.0915], ["Ge", 0.4995, 0.5024, 0.092], ["Ge", 0.7392, 0.7616, 0.0891], ["Ge", 0.134, 0.386, 0.0493], ["Sn", 0.3688, 0.1262, 0.0425], ["Ge", 0.1272, 0.8596, 0.0504], ["Sn", 0.3838, 0.626, 0.0365], ["Ge", 0.6315, 0.3769, 0.0552], ["Sn", 0.8783, 0.1165, 0.0381], ["Ge", 0.6018, 0.8829, 0.0436], ["Sn", 0.8732, 0.6293, 0.045], ["Ge", 0.9971, 0.2878, 0.0067], ["Ge", 0.246, 0.9708, 0.0047], ["Ge", 0.0315, 0.7255, 0.0005], ["Ge", 0.2626, 0.4745, 0.9932], ["Ge", 0.502, 0.2821, 0.0087], ["Ge", 0.727, 0.9885, 0.9949], ["Ge", 0.4653, 0.7928, 0.9907], ["Ge", 0.7159, 0.5142, 0.0079], ["O", 0.1942, 0.1626, 0.9043], ["Al", 0.2165, 0.3233, 0.906], ["Al", 0.0444, 0.419, 0.7278], ["O", 0.885, 0.8734, 0.4645], ["Al", 0.6697, 0.4556, 0.5534], ["O", 0.6554, 0.2333, 0.7548], ["O", 0.1832, 0.5625, 0.8079], ["Al", 0.2095, 0.4593, 0.5861], ["Al", 0.8673, 0.126, 0.6633], ["O", 0.1161, 0.2012, 0.5514], ["O", 0.4747, 0.9145, 0.5715], ["Al", 0.1457, 0.8604, 0.7833], ["Al", 0.386, 0.9452, 0.7732], ["Al", 0.5861, 0.1348, 0.5119], ["O", 0.2088, 0.1927, 0.4746], ["O", 0.0763, 0.3829, 0.6031], ["O", 0.8869, 0.2357, 0.5562], ["O", 0.1168, 0.1469, 0.8041], ["O", 0.9706, 0.4967, 0.925], ["Al", 0.6878, 0.7461, 0.8624], ["Al", 0.0789, 0.6296, 0.8399], ["O", 0.0188, 0.3854, 0.7797], ["O", 0.5876, 0.243, 0.6521], ["O", 0.3469, 0.5128, 0.7649], ["O", 0.5673, 0.295, 0.889], ["O", 0.58, 0.7938, 0.6868], ["Al", 0.6321, 0.907, 0.8114], ["Al", 0.4522, 0.8196, 0.8616], ["Al", 0.2479, 0.1848, 0.5876], ["O", 0.9883, 0.5662, 0.4896], ["Al", 0.7437, 0.7706, 0.6885], ["O", 0.3658, 0.3115, 0.9061], ["O", 0.2498, 0.9686, 0.7951], ["O", 0.7204, 0.2522, 0.4967], ["O", 0.245, 0.1343, 0.7055], ["Al", 0.2722, 0.1488, 0.7937], ["O", 0.7624, 0.4056, 0.8105], ["Al", 0.1196, 0.1652, 0.6782], ["O", 0.5208, 0.4545, 0.5409], ["Al", 0.0973, 0.2964, 0.817], ["O", 0.2205, 0.7578, 0.7532], ["O", 0.8543, 0.8664, 0.7007], ["O", 0.282, 0.0601, 0.5478], ["Al", 0.3782, 0.1769, 0.6864], ["O", 0.1488, 0.5328, 0.72], ["O", 0.0771, 0.6276, 0.6425], ["Al", 0.2373, 0.6652, 0.5439], ["O", 0.5497, 0.6873, 0.8586], ["O", 0.5842, 0.2757, 0.9619], ["Al", 0.8275, 0.5542, 0.6683], ["Al", 0.979, 0.9744, 0.8832], ["O", 0.8967, 0.4957, 0.623], ["O", 0.7331, 0.6996, 0.9118], ["O", 0.3711, 0.8621, 0.6514], ["O", 0.4936, 0.4409, 0.6212], ["Al", 0.4596, 0.6941, 0.671], ["O", 0.2948, 0.3352, 0.5673], ["O", 0.7596, 0.6847, 0.4919], ["Al", 0.7507, 0.7038, 0.5907], ["Al", 0.6273, 0.3723, 0.6346], ["Al", 0.7547, 0.1917, 0.5816], ["O", 0.2146, 0.6782, 0.4912], ["Al", 0.718, 0.9883, 0.8978], ["O", 0.4963, 0.0791, 0.6946], ["Al", 0.0953, 0.57, 0.9321], ["O", 0.1318, 0.6636, 0.8913], ["O", 0.8126, 0.2892, 0.9151], ["O", 0.7854, 0.6913, 0.6432], ["O", 0.6813, 0.0548, 0.9461], ["O", 0.9308, 0.0516, 0.8412], ["O", 0.6932, 0.3359, 0.5863], ["O", 0.9936, 0.0703, 0.6859], ["O", 0.9615, 0.0993, 0.9149], ["O", 0.1281, 0.9404, 0.8834], ["O", 0.7276, 0.4976, 0.9525], ["O", 0.1765, 0.3742, 0.857], ["O", 0.7313, 0.7981, 0.8154], ["Al", 0.2634, 0.8236, 0.6997], ["O", 0.3677, 0.3929, 0.4767], ["Al", 0.6743, 0.2196, 0.9172], ["Al", 0.0901, 0.127, 0.941], ["Al", 0.989, 0.0678, 0.7921], ["O", 0.6021, 0.6143, 0.9971], ["O", 0.648, 0.588, 0.5791], ["Al", 0.8646, 0.6016, 0.5171], ["Al", 0.2116, 0.7972, 0.8739], ["O", 0.348, 0.2179, 0.6325], ["O", 0.0707, 0.0017, 0.4957], ["Al", 0.857, 0.4162, 0.9408], ["O", 0.2099, 0.4558, 0.9404], ["Al", 0.2565, 0.0452, 0.8748], ["O", 0.4081, 0.0986, 0.7701], ["Al", 0.4893, 0.9278, 0.6798], ["Al", 0.2283, 0.6075, 0.7584], ["O", 0.1226, 0.5792, 0.5654], ["O", 0.1367, 0.017, 0.972], ["O", 0.4044, 0.4531, 0.8451], ["Al", 0.4093, 0.3521, 0.5307], ["Al", 0.9069, 0.4247, 0.8189], ["O", 0.0795, 0.3133, 0.69], ["Al", 0.6426, 0.3541, 0.7882], ["O", 0.3495, 0.8891, 0.9764], ["Al", 0.1932, 0.5802, 0.6695], ["Al", 0.2801, 0.4415, 0.8133], ["O", 0.7068, 0.8381, 0.5777], ["O", 0.3053, 0.6773, 0.6848], ["O", 0.5206, 0.7553, 0.9425], ["O", 0.0818, 0.2643, 0.9619], ["Al", 0.3939, 0.8158, 0.6006], ["O", 0.8477, 0.899, 0.898], ["O", 0.9506, 0.5604, 0.8346], ["O", 0.5075, 0.5252, 0.9176], ["Al", 0.8826, 0.1883, 0.8757], ["Al", 0.1643, 0.1065, 0.5149], ["O", 0.3436, 0.7042, 0.8674], ["Al", 0.439, 0.2828, 0.8574], ["O", 0.614, 0.1137, 0.4551], ["O", 0.7528, 0.633, 0.7146], ["O", 0.5002, 0.002, 0.5019], ["Al", 0.5444, 0.1525, 0.7786], ["O", 0.7967, 0.4619, 0.5242], ["Al", 0.0207, 0.2392, 0.5908], ["Al", 0.9938, 0.9238, 0.7078], ["Al", 0.3723, 0.9401, 0.5308], ["Al", 0.4417, 0.5826, 0.8713], ["Al", 0.4397, 0.4544, 0.7295], ["Al", 0.9823, 0.3868, 0.6504], ["O", 0.4007, 0.3367, 0.6975], ["O", 0.1191, 0.7783, 0.8278], ["O", 0.2525, 0.305, 0.7899], ["Al", 0.621, 0.9547, 0.5854], ["Al", 0.754, 0.1196, 0.7504], ["O", 0.9326, 0.3382, 0.4682], ["O", 0.3422, 0.1485, 0.8453], ["O", 0.9577, 0.2937, 0.8462], ["O", 0.7674, 0.1004, 0.6236], ["Al", 0.9982, 0.5912, 0.5991], ["O", 0.8808, 0.3769, 0.9931], ["O", 0.3381, 0.8882, 0.4781], ["O", 0.7822, 0.8554, 0.9786], ["O", 0.3907, 0.8878, 0.7243], ["O", 0.1267, 0.8735, 0.6914], ["O", 0.3355, 0.5591, 0.5633], ["O", 0.6603, 0.0884, 0.5564], ["O", 0.615, 0.9014, 0.8708], ["O", 0.5232, 0.2726, 0.8111], ["O", 0.7355, 0.1246, 0.8761], ["Al", 0.4876, 0.3728, 0.9303], ["O", 0.2642, 0.471, 0.6391], ["Al", 0.8402, 0.7882, 0.9362], ["O", 0.3358, 0.9125, 0.8782], ["O", 0.2942, 0.8014, 0.5599], ["O", 0.9288, 0.4655, 0.6968], ["Al", 0.4829, 0.558, 0.5842], ["O", 0.8895, 0.1427, 0.7652], ["O", 0.6999, 0.4604, 0.6697], ["Al", 0.632, 0.1063, 0.6618], ["O", 0.4997, 0.5674, 0.6974], ["O", 0.9202, 0.2506, 0.6366], ["O", 0.1299, 0.16, 0.6235], ["O", 0.4058, 0.3849, 0.9824], ["Al", 0.8514, 0.3208, 0.5128], ["O", 0.4772, 0.2268, 0.5216], ["O", 0.6476, 0.0329, 0.7818], ["O", 0.7502, 0.0997, 0.6977], ["O", 0.5857, 0.9768, 0.638], ["Al", 0.6428, 0.5333, 0.7131], ["Al", 0.6121, 0.6241, 0.9418], ["O", 0.4805, 0.8773, 0.809], ["O", 0.5805, 0.4495, 0.7525], ["O", 0.0258, 0.9388, 0.7643], ["O", 0.1337, 0.6199, 0.9828], ["O", 0.8878, 0.6585, 0.5665], ["O", 0.9795, 0.7527, 0.9503], ["Al", 0.3762, 0.3666, 0.6433], ["O", 0.462, 0.6845, 0.616]]}, "definitions": "The barrier for holes is the channel's valence edge less the insulator's, and that for electrons is the insulator's conduction edge less the channel's. By our own rule, the glass's valence edge passes over one filled level for every 20 anions, which in oxides usually puts it 0.2 to 0.7 eV under the highest, and with nitrogen can put it further. Its conduction edge passes over up to as many empty levels that are spread over fewer than ten atoms.", "notes_on_the_results": {"caveats": ["The channel has next to no gap in this calculation, and any that the real one has would lower the barrier for electrons."]}, "run_times": ["r²SCAN and HSE06 on the channel's crystal in our DFT code (8 atoms): 55 s on 16 vCPUs (Intel Xeon).", "melt, quench and vibrations of the glass with PET-MAD, 6 runs (125 atoms): 1,840 to 2,189 s each on 4 vCPUs (Intel Xeon).", "r²SCAN relaxation of the glass in our DFT code, 6 runs (125 atoms): 111 to 282 s each on 16 vCPUs (AMD EPYC, Intel Xeon).", "levels of the glass in our DFT code, once with HSE06 and twice with dielectric-dependent PBE0, 6 runs (125 atoms): 141 to 354 s each on 16 vCPUs (AMD EPYC, Intel Xeon).", "melt and quench of the insulator on the channel with PET-MAD, 10 runs (264 atoms): 916 to 7,910 s each on 16 vCPUs (AMD EPYC, Intel Xeon).", "r²SCAN relaxation of the stack in our DFT code, 10 runs (264 atoms): 167 to 1,078 s each on 16 vCPUs (AMD EPYC, Intel Xeon)."]}